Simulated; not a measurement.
{"material": "amorphous Si₇₅Al₂₅ oxide", "family": "silicate glasses and oxynitrides", "design": {"base": "Si", "second": "Al", "second_percent": 25, "third": null, "third_percent": 0, "fourth": null, "fourth_percent": 0, "nitrogen": 0}, "nominal_atomic_percent": {"Al": 8.7, "O": 65.22, "Si": 26.09}, "method": "One cell of this glass, which learned potentials quenched from the melt and DFT then relaxed. One cell's values scatter about the glass's. Springs kept the hot anions from pairing. So fast a quench leaves more disorder than a real glass has, and the composition may really crystallise or unmix. VASP then calculated the cells in r²SCAN+rVV10 at one k-point, without spin. A cell counts as relaxed if no force is over 0.15 eV/Å. A learned potential proposes how the ions follow a strain or a field, and directions in which it slides are pinned. That can leave one cell's modulus a fifth too high. The moduli are Voigt's averages, an upper bound. Neighbours are counted within 1.32 times the cation's usual distance to its three nearest anions, and their means are over the cations. The mean bond length averages each kind of bond's median. The formation energy is from the elements' crystals and molecules, whose runs had their own cutoff and k-meshes, with no correction. The electrons' responses are plain r²SCAN's. The spectrum is of independent electrons on a finer mesh, with the empty bands raised by HSE06's shift. Tauc's line is fitted where α is 30,000 to 200,000 per cm, and no gap is given where it ends well below the cells' lowest transitions. The index is at 633 nm, from ε∞ in a finite field, with that spectrum's dispersion.", "check_against_measurements": {"summary": "Against measurements on dense films and bulk glasses of oxides and oxynitrides, this method's mean error, and its root-mean-square error in a change, were: density 1% low and 5% (45 cases); Young's modulus 18% low and 21% (29 cases); index 1% high and 3% (34 cases); dielectric constant κ 3% low and 37% (76 cases); Tauc gap 13% low and 23% (31 cases, and 1 with no value). Over amorphous materials of all sorts, they were 1% high and 2% for 50 bond lengths, and 1% high and 13% for 53 coordination numbers. No formation energy or thermal conductivity was compared.", "properties": {"density": {"bar": "met", "least_change_taken_as_resolved": "12%"}, "Young's modulus": {"bar": "missed, with an error in a change of 21% (23% among films), against a bar of 11% and 64% for predicting no change", "least_change_taken_as_resolved": "26%"}, "refractive index": {"bar": "missed, with an error in a change of 4.1% among films, against a bar of 3.5% and 19% for predicting no change", "least_change_taken_as_resolved": "7%"}, "dielectric constant κ": {"bar": "missed, with an error in a change of 37% (45% among films), against a bar of 15% and 90% for predicting no change", "least_change_taken_as_resolved": "57%"}, "Tauc gap": {"bar": "missed, with an error in a change of 23%, against a bar of 9% and 39% for predicting no change", "least_change_taken_as_resolved": "26%"}, "mean bond length": {"bar": "missed, with an error in a change of 2.7% among films, against a bar of 2% and 22% for predicting no change", "least_change_taken_as_resolved": "4%"}, "mean coordination number": {"bar": "missed, with an error in a change of 13% (15% among films), against a bar of 10% and 69% for predicting no change", "least_change_taken_as_resolved": "17%"}}}, "atoms_in_the_cell": {"Al": 8, "O": 64, "Si": 26}, "density_g_per_cm3": 2.234, "youngs_modulus_gpa": 65.148, "mean_coordination": 4.0, "mean_bond_length_angstrom": 1.645, "formation_energy_ev_per_atom": -2.959, "static_dielectric_constant": 4.211, "refractive_index": 1.477, "tauc_gap_ev": 6.521, "bulk_modulus_gpa": 40.057, "shear_modulus_gpa": 26.506, "electronic_dielectric_constant": 2.157, "hse06_gap_between_levels_at_gamma_ev": 6.005, "failures": [], "structure_from_the_learned_potential": {"cubic_cell_side_angstrom": 11.403, "positions_angstrom": {"Al": [[0.099, 5.817, 1.03], [7.27, 0.332, 8.901], [7.759, 9.834, 4.823], [5.604, 10.332, 2.939], [2.249, 9.3, 4.549], [2.772, 0.498, 3.815], [10.704, 5.237, 8.04], [11.213, 3.07, 10.958]], "O": [[11.092, 11.174, 6.939], [6.358, 4.438, 5.467], [4.007, 10.284, 9.785], [0.936, 5.103, 7.574], [3.527, 1.448, 9.964], [5.702, 5.673, 10.966], [6.457, 10.994, 4.466], [10.556, 1.174, 1.902], [0.716, 6.825, 11.191], [9.258, 3.061, 11.302], [9.866, 9.702, 8.648], [5.105, 8.685, 3.012], [1.834, 10.949, 5.194], [7.61, 8.628, 3.628], [0.64, 10.656, 1.298], [9.124, 5.127, 4.056], [3.063, 11.216, 0.67], [7.84, 1.115, 0.926], [6.739, 7.404, 1.298], [2.741, 7.887, 9.789], [1.193, 5.815, 4.947], [9.749, 4.985, 6.634], [2.935, 6.504, 6.836], [10.346, 7.112, 5.054], [1.409, 1.748, 6.361], [3.508, 8.76, 5.571], [2.585, 10.203, 3.0], [8.594, 0.414, 7.855], [4.519, 0.287, 3.354], [0.624, 9.314, 10.175], [10.103, 10.949, 11.051], [2.709, 3.995, 5.887], [3.738, 2.393, 7.608], [5.119, 3.558, 9.562], [8.448, 3.344, 2.341], [5.871, 1.228, 8.69], [6.03, 2.37, 3.691], [4.515, 8.372, 7.993], [0.981, 8.311, 4.091], [1.58, 1.545, 3.111], [0.375, 1.473, 11.005], [8.401, 2.779, 4.877], [7.403, 10.83, 10.343], [7.85, 6.614, 5.781], [7.673, 4.393, 9.627], [5.398, 0.6, 0.036], [6.693, 3.392, 0.365], [9.859, 6.54, 8.884], [11.383, 6.363, 2.633], [7.572, 7.255, 10.148], [6.155, 1.73, 5.946], [10.467, 3.994, 9.448], [2.259, 8.674, 0.81], [5.345, 6.878, 6.047], [0.356, 4.188, 0.664], [10.773, 3.101, 3.598], [8.867, 9.936, 6.094], [9.74, 8.375, 10.913], [6.267, 6.347, 3.644], [5.222, 8.219, 10.626], [10.989, 0.732, 4.559], [3.708, 1.551, 5.104], [9.41, 5.721, 11.252], [6.645, 10.352, 1.57]], "Si": [[11.381, 1.637, 3.247], [2.883, 2.452, 6.265], [1.543, 8.129, 10.839], [10.435, 9.629, 10.165], [1.908, 5.361, 6.326], [3.987, 0.147, 10.803], [9.6, 10.656, 7.35], [2.144, 10.139, 1.435], [6.309, 7.172, 11.162], [9.242, 3.575, 3.731], [6.8, 2.948, 5.046], [6.236, 4.252, 10.468], [6.428, 7.764, 2.862], [6.845, 11.353, 0.363], [0.275, 6.886, 4.128], [11.135, 0.376, 0.592], [4.585, 2.149, 8.941], [4.126, 8.678, 9.528], [9.165, 7.055, 10.223], [9.121, 4.39, 10.315], [0.593, 0.451, 5.804], [4.04, 7.649, 6.598], [5.402, 1.109, 4.568], [8.003, 2.686, 0.981], [9.295, 5.957, 5.454], [6.435, 6.052, 5.23]]}}, "structure_relaxed_by_dft": {"cubic_cell_side_angstrom": 11.356, "positions_angstrom": {"Al": [[11.341, 5.788, 0.986], [7.271, 0.356, 8.884], [7.726, 9.779, 4.817], [5.563, 10.247, 2.927], [2.254, 9.271, 4.523], [2.776, 0.509, 3.763], [10.673, 5.188, 8.013], [11.186, 3.031, 10.907]], "O": [[11.072, 11.146, 6.914], [6.35, 4.39, 5.492], [3.965, 10.25, 9.715], [0.94, 5.035, 7.519], [3.508, 1.464, 9.916], [5.668, 5.666, 10.924], [6.409, 10.911, 4.46], [10.506, 1.204, 1.891], [0.678, 6.773, 11.117], [9.223, 3.027, 11.255], [9.835, 9.655, 8.611], [5.07, 8.597, 3.0], [1.831, 10.921, 5.147], [7.575, 8.566, 3.638], [0.594, 10.58, 1.337], [9.044, 5.13, 4.058], [2.986, 11.168, 0.633], [7.796, 1.092, 0.945], [6.741, 7.357, 1.298], [2.738, 7.832, 9.748], [1.125, 5.743, 4.881], [9.702, 4.971, 6.615], [2.838, 6.549, 6.76], [10.286, 7.119, 5.04], [1.416, 1.78, 6.311], [3.535, 8.786, 5.546], [2.596, 10.156, 2.977], [8.61, 0.464, 7.863], [4.515, 0.287, 3.302], [0.63, 9.281, 10.141], [10.05, 10.925, 11.004], [2.751, 4.015, 5.826], [3.743, 2.387, 7.553], [5.096, 3.571, 9.506], [8.425, 3.34, 2.336], [5.868, 1.239, 8.674], [6.048, 2.35, 3.676], [4.513, 8.322, 7.957], [1.006, 8.257, 4.071], [1.586, 1.558, 3.065], [0.417, 1.442, 10.963], [8.407, 2.75, 4.875], [7.368, 10.768, 10.3], [7.793, 6.605, 5.802], [7.655, 4.402, 9.598], [5.353, 0.569, 0.059], [6.664, 3.372, 0.359], [9.847, 6.49, 8.876], [11.249, 6.375, 2.583], [7.553, 7.224, 10.107], [6.149, 1.682, 5.933], [10.44, 3.958, 9.413], [2.236, 8.607, 0.816], [5.274, 6.802, 6.013], [0.314, 4.157, 0.68], [10.755, 3.144, 3.587], [8.817, 9.925, 6.092], [9.701, 8.354, 10.895], [6.258, 6.269, 3.636], [5.213, 8.22, 10.594], [10.948, 0.764, 4.53], [3.708, 1.547, 5.058], [9.407, 5.701, 11.248], [6.621, 10.267, 1.574]], "Si": [[11.346, 1.677, 3.223], [2.897, 2.468, 6.21], [1.529, 8.069, 10.79], [10.394, 9.602, 10.131], [1.881, 5.343, 6.256], [3.946, 0.15, 10.747], [9.58, 10.638, 7.334], [2.11, 10.078, 1.428], [6.288, 7.155, 11.12], [9.212, 3.582, 3.727], [6.803, 2.908, 5.05], [6.211, 4.249, 10.426], [6.41, 7.69, 2.861], [6.807, 11.281, 0.372], [0.241, 6.859, 4.081], [11.089, 0.373, 0.603], [4.573, 2.158, 8.896], [4.11, 8.645, 9.486], [9.143, 7.033, 10.199], [9.101, 4.37, 10.287], [0.603, 0.474, 5.769], [4.009, 7.633, 6.557], [5.394, 1.088, 4.537], [7.97, 2.662, 0.988], [9.242, 5.961, 5.452], [6.401, 5.998, 5.23]]}}, "run_times": ["melt and quench on the learned potential PET-MAD-S 1.6, 6 runs (98 to 103 atoms): 2,923 to 7,748 s each on 4 vCPUs (AMD EPYC, Intel Xeon).", "r²SCAN+rVV10 relaxation in VASP, 6 runs (98 to 103 atoms): 267 to 566 s each on 16 vCPUs (AMD EPYC, Intel Xeon).", "r²SCAN response to a field in VASP, 4 runs (98 to 103 atoms): 607 to 1,367 s each on 16 vCPUs (AMD EPYC, Intel Xeon).", "r²SCAN+rVV10 force constants in VASP, 4 runs (98 to 103 atoms): 367 to 685 s each on 16 vCPUs (AMD EPYC, Intel Xeon).", "r²SCAN+rVV10 elastic constants in VASP, 6 runs (98 to 103 atoms): 720 to 967 s each on 16 vCPUs (AMD EPYC, Intel Xeon).", "HSE06 levels in VASP, 4 runs (98 to 103 atoms): 103 to 163 s each on 16 vCPUs (AMD EPYC, Intel Xeon).", "r²SCAN optical spectrum in VASP, 4 runs (98 to 103 atoms): 388 to 460 s each on 16 vCPUs (Intel Xeon).", "r²SCAN response to a field in VASP (again, by damped steps, as the Born charges had missed their sum rule), 3 runs (98 to 103 atoms): 892 to 2,773 s each on 16 vCPUs (AMD EPYC, Intel Xeon)."]}